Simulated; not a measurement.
{"formula": "Hf5CuSb3", "space_group": "P6_3/mcm", "property": "relaxed structure and formation energy", "method": {"name": "r²SCAN", "program": "dft", "known_error": "On compounds other than oxides and halides in our tests, it missed measured formation enthalpies by 0.06 eV per atom and volumes by 1.6% on average. Its competing phases and elements may have used one too. Put on one zero, their energies agreed within 0.13 meV per atom in nine of ten, but about one magnetic run in fifty ended in another state."}, "notes": ["A learned potential took the relaxation's first steps, and DFT finished it. No distortion of lower symmetry was looked for, except any that an order of spins or orbitals brings, so the crystal may be unstable against one.", "The values with spin–orbit coupling rest on a further run, with no atom moved. All the others leave it out.", "The hull is built from a list of measured and predicted phases of these elements, in the same method. Most of those were relaxed by a learned potential and then loosely by DFT, which in a few left the potential's cell as it was.", "In our tests the cohesive energies of 22 transition metals missed by 0.4 eV per atom on average, and a compound carries its elements' errors in proportion.", "The states at the Fermi level are averaged over about 0.1 eV.", "A label such as Hf1 counts that element's sites, in the structure's order.", "The formation energy is relative to hcp Hf, fcc Cu and rhombohedral Sb.", "Our list of phases has no other structure of this formula, so none was compared."], "structure": {"cell": {"a": 8.529, "c": 5.729}, "sites": [["Hf", "4d", "1/3", "2/3", 0], ["Hf", "6g", 0.2627, 0, 0.25], ["Cu", "2b", 0, 0, 0], ["Sb", "6g", 0.6136, 0, 0.25]], "relaxed_in": "r²SCAN", "before_relaxation": {"source": "a calculated one from the Materials Project", "space_group": "P6_3/mcm", "cell": {"a": 8.521, "c": 5.717}, "sites": [["Hf", "4d", "1/3", "2/3", 0], ["Hf", "6g", 0.2623, 0, 0.25], ["Cu", "2b", 0, 0, 0], ["Sb", "6g", 0.6132, 0, 0.25]]}}, "values": {"formation_energy_eV_per_atom": -0.546, "energy_above_hull_meV_per_atom": 0, "cohesive_energy_eV_per_atom": 5.36, "band_gap_eV": 0.0, "states_at_fermi_level_per_eV_per_atom": 0.42, "unenhanced_sommerfeld_coefficient_mJ_per_K2_per_mol_of_atoms": 0.98, "density_g_per_cm3": 12.16, "volume_Å3_per_atom": 20.05, "magnetic_order": "none", "formation_energy_with_spin_orbit_eV_per_atom": -0.548, "band_gap_with_spin_orbit_eV": 0.0, "states_at_fermi_level_with_spin_orbit_per_eV_per_atom": 0.44, "dimensions_of_bonding": 3, "is_polar": false, "nearest_neighbours_Å": {"Hf–Cu": 2.66, "Hf–Hf": 2.86, "Hf–Sb": 2.92}, "neighbours": {"Hf1": "8 Hf (2 at 2.86 and 6 at 3.49 Å) and 6 Sb at 3.01 Å", "Hf2": "2 Cu at 2.66 Å, 5 Sb (2 at 2.92, 1 at 2.99 and 2 at 3.05 Å) and 8 Hf (4 at 3.49 and 4 at 3.64 Å)", "Cu": "6 Hf at 2.66 Å and 2 Cu at 2.86 Å", "Sb": "9 Hf at 2.92 to 3.05 Å and 2 Sb at 3.46 Å"}, "shortest_distances_of_other_pairs_Å": {"Cu–Sb": 3.59}, "lowest_mixture_of_other_formulas": [{"formula": "Hf10CuSb5", "space_group": "I422", "share_of_atoms": 0.646, "formation_energy_eV_per_atom": -0.533, "structure_is_by_analogy": true}, {"formula": "HfSb", "space_group": "Cmcm", "share_of_atoms": 0.263, "formation_energy_eV_per_atom": -0.624, "structure_is_from": "the Materials Project"}, {"formula": "Hf2Cu7", "space_group": "C2/m", "share_of_atoms": 0.091, "formation_energy_eV_per_atom": -0.168, "structure_is_by_analogy": true}], "energy_above_that_mixture_meV_per_atom": -22}, "notes_on_the_results": {"notes": ["The relaxed crystal is itself among the listed phases, one from the Materials Project, and the Materials Project or the COD lists a sample in its space group.", "No lower state came from starting with parallel spins."]}, "run_times": {"relaxation_and_ground_state": ["r²SCAN single point, 4 runs (18 atoms): from 22 s (96 k-points, light settings) to 39 s (96 k-points, spin-polarised, light settings) on 4 vCPUs (AMD EPYC), summing to 2.2 min.", "r²SCAN single point (18 atoms, 324 k-points): 25 s on 16 vCPUs (AMD EPYC).", "r²SCAN relaxation (18 atoms, 175 k-points, 4 steps): 21 s on 16 vCPUs (AMD EPYC).", "r²SCAN single point with band energies (18 atoms, 175 k-points, bands at 78 k-points): 33 s on 16 vCPUs (AMD EPYC).", "r²SCAN single point with density of states (18 atoms, 80 k-points, 640-point k-mesh for the density of states): 16 s on 16 vCPUs (AMD EPYC).", "r²SCAN+SOC single point with density of states (18 atoms, 80 k-points, 640-point k-mesh for the density of states): 97 s on 16 vCPUs (AMD EPYC).", "Together these used 60 vCPU-minutes."]}}